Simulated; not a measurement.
{"formula": "WMoSe3S", "space_group": "P3m1", "property": "spin–orbit splittings at the band edges", "method": {"name": "r²SCAN with spin–orbit coupling", "program": "dft", "known_error": "In our tests on 11 semiconductors with no atom heavier than tellurium, r²SCAN's split-off energies were typically 5% under the measured ones (in Carrier and Wei, arXiv:cond-mat/0403409), while its gaps are usually too narrow, and its spin splittings have had only one test against measurement (Sakano et al., arXiv:1205.3005)."}, "notes": ["The bands, and so the gap, were made self-consistent with spin–orbit coupling, with no atom moved."], "caution": "The crystal's structure or ground state is in some doubt; see the notes after the results.", "structure": {"cell": {"a": 3.269, "c": 25.915}, "sites": [["W", "1a", 0, 0, 0], ["W", "1b", "1/3", "2/3", 0.2548], ["Mo", "1a", 0, 0, 0.5003], ["Mo", "1b", "1/3", "2/3", 0.7456], ["Se", "1a", 0, 0, 0.1901], ["Se", "1a", 0, 0, 0.3195], ["Se", "1a", 0, 0, 0.6812], ["Se", "1a", 0, 0, 0.8101], ["Se", "1b", "1/3", "2/3", 0.0647], ["Se", "1b", "1/3", "2/3", 0.9353], ["S", "1b", "1/3", "2/3", 0.4414], ["S", "1b", "1/3", "2/3", 0.5593]], "relaxed_in": "r²SCAN+rVV10", "starting_structure": "a calculated one from the Alexandria database"}, "values": {"r²SCAN_gap_without_the_coupling_eV": 0.35, "r²SCAN_gap_with_the_coupling_eV": 0.29, "valence_top_at": "K", "conduction_bottom_at": "K", "valence_spin_splitting_meV": 1, "conduction_spin_splitting_meV": 3}, "ground_state": {"method": "r²SCAN+rVV10", "program": "dft", "energy_above_hull_meV_per_atom": 26, "magnetic_order": "none"}, "notes_on_the_results": {"notes": ["Without the coupling, the valence edge at Γ has three levels within 289 meV. With it, the second pair of levels there lies 275 meV lower than the first, and the third 324 meV lower. The closest fit to one threefold level has a split-off energy of 90 meV, with the reverse of the coupling's sign in p orbitals. That doesn't count as a value, since unrelated levels can fit an energy so far under their spread by chance.", "Without the coupling, the conduction edge isn't a threefold level that lies clear of the other bands, so it gets no split-off energy.", "Spins at the valence edge: the band's two branches lie within 1 meV of each other. The edge is a valley away from the k-points at which time reversal makes them meet, so it has no linear coefficient.", "Spins at the conduction edge: the band's two branches lie 3.0 meV apart. The edge is a valley away from the k-points at which time reversal makes them meet, so it has no linear coefficient.", "The remaining notes are on the crystal's structure and ground state.", "The crystal's relaxation moved far from the starting structure.", "In r²SCAN+rVV10, a gap as narrow as this crystal's is often half the real one, or less."]}, "run_times": {"this_property": ["r²SCAN single point, 2 runs (12 atoms): 10 s (49 k-points) and 17 s (225 k-points) on 4 vCPUs (AMD EPYC).", "r²SCAN single point with band energies (12 atoms, 144 k-points, bands at 78 k-points): 15 s on 16 vCPUs (AMD EPYC).", "r²SCAN single point with band energies (12 atoms, 144 k-points, bands at 17 k-points): 22 s on 4 vCPUs (AMD EPYC).", "r²SCAN+SOC single point with band energies (12 atoms, 144 k-points, with a search for the band edges over many further k-points): 61 s on 16 vCPUs (AMD EPYC).", "Together these used 24 vCPU-minutes."]}}